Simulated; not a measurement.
{"formula": "MgTi2O5", "space_group": "Cmcm", "property": "the elastic constants, and the bulk, shear and Young's moduli, in HSE06+D3", "method": {"name": "small strains in HSE06, starting from the crystal as relaxed in HSE06+D3", "program": "dft", "run_in": "HSE06+D3", "as_run": ["The DFT code strained the relaxed crystal in HSE06+D3. Its stresses are corrected for a coarse k-mesh by runs of r²SCAN+rVV10."], "in_general": "The crystal is relaxed in HSE06, with D3 dispersion if its ground state is in HSE06+D3 or has layers, chains or molecules, and strained slightly along each independent direction, in its magnetic order. Each cell's atoms are relaxed on a coarse k-mesh, and r²SCAN's change of stress on a fine one corrects for that, except in magnetic, correlated or nearly gapless insulators. The moduli are Hill's means at 0 K. The DFT code relaxes the crystal and each strained cell's atoms, and gives the stresses. Our own scripts combine them and fit the constants.", "caveats": ["Real samples have Mg and Ti partly exchanged. This is the fully ordered structure."]}, "notes": ["The DFT code strained the relaxed crystal in HSE06+D3. Its stresses are corrected for a coarse k-mesh by runs of r²SCAN+rVV10."], "values": {"bulk_modulus_in_HSE06+D3_in_GPa": 191, "shear_modulus_in_HSE06+D3_in_GPa": 83, "Young's_modulus_in_HSE06+D3_in_GPa": 218}, "structure": {"cell": {"a": 3.697, "b": 9.632, "c": 9.906}, "sites": [["Mg", "4c", 0, 0.196, 0.25], ["Ti", "8f", 0, 0.1328, 0.5669], ["O", "4c", 0, 0.7832, 0.25], ["O", "8f", 0, 0.0464, 0.1131], ["O", "8f", 0, 0.3139, 0.0619]], "relaxed_in": "HSE06+D3", "starting_structure": "a calculated one from the Materials Project"}, "notes_on_the_results": {"notes": ["Elastic constants in GPa (atoms relaxed under strains of about 1%, x along a and y in the plane of a and b): C₁₁ = 358, C₁₂ = 171, C₁₃ = 120, C₂₂ = 314, C₂₃ = 101, C₃₃ = 287, C₄₄ = 88.7, C₅₅ = 92.5, C₆₆ = 56.2.", "A polycrystal, by Hill's mean: bulk modulus 191 GPa, shear modulus 83.3 GPa, Young's modulus 218 GPa, Poisson's ratio 0.31.", "Held at the hybrid's lattice and not its own, and with its atoms relaxed, r²SCAN+rVV10 gives a bulk modulus of 198 GPa and a shear modulus of 80.3 GPa."]}, "run_times": {"this_calculation": ["r²SCAN+rVV10 relaxation in a fixed cell for the elastic constants, 7 runs (16 atoms, 108 k-points): from 21 s (5 steps) to 1.8 min (7 steps) on 16 vCPUs, summing to 7.6 min.", "HSE06+D3 relaxation in a fixed cell for the elastic constants, 6 runs (16 atoms, 24 k-points): from 60 s (4 steps) to 3.6 min (6 steps) on 16 vCPUs, summing to 13 min.", "r²SCAN+rVV10 single point for the elastic constants, 12 runs (16 atoms): from 16 s (24 k-points) to 33 s (108 k-points) on 4 vCPUs (AMD EPYC), summing to 4.9 min.", "Together these used 5.9 vCPU-hours."]}}